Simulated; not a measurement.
{"formula": "K2MoF5", "space_group": "C2/c", "property": "magnetic ground state among collinear orders", "method": {"name": "r²SCAN+U (U = 2.7 eV on Mo)", "program": "dft", "known_error": "On oxides and halides with a U in our tests, it told rightly whether a magnet has a net moment or is an antiferromagnet in 158 of 184, missed measured ordered moments by 0.3 μB on average, and gave an order to 10 of 11 that really have none. Its competing phases and elements may have used any of our builds. Put on one zero, their energies agreed within 0.13 meV per atom in nine of ten, but about one magnetic run in fifty ended in another state."}, "notes": ["The moments are spins alone, and a site's is that within a sphere whose radius is about 0.4 of its atom's shortest bond. That holds only a third to three quarters of a 4d or 5d ion's spin.", "A label such as F2 counts that element's sites, in the structure's order.", "The gap in r²SCAN+U may be too narrow, but a U on Mo or W can also open a gap in a crystal that is really a metal."], "caution": "Some of these results are doubtful; see the notes after them.", "values": {"magnetic_order": "antiferromagnetic", "kind_of_order_is_decided_in_this_method": true, "net_moment_μB_per_formula_unit": 0.0, "site_moments_μB": {"Mo": [1.73, -1.73], "F2": [0.04, -0.04], "F3": [0.04, -0.04]}, "list_of_orders": [{"order": "the ground state's order (spins opposed in all of the Mo–Mo pairs at 4.03 Å, none at 6.04 Å and half at 6.82 Å)", "energy_meV_per_magnetic_atom": -2.5}, {"order": "spins opposed in all of the Mo–Mo pairs at 4.03 Å, all at 6.04 Å and half at 6.82 Å", "energy_meV_per_magnetic_atom": -2.5}, {"order": "spins opposed in half of the Mo–Mo pairs at 4.03 Å, none at 6.04 Å and 1/4 at 6.82 Å", "energy_meV_per_magnetic_atom": -1.2}, {"order": "spins opposed in half of the Mo–Mo pairs at 4.03 Å, none at 6.04 Å and 3/4 at 6.82 Å", "energy_meV_per_magnetic_atom": -1.2}, {"order": "parallel spins", "energy_meV_per_magnetic_atom": 0}]}, "structure": {"cell": {"a": 12.22, "b": 6.037, "c": 8.068, "beta": 109.14}, "sites": [["K", "8f", 0.1724, 0.4723, 0.3365], ["Mo", "4a", 0, 0, 0], ["F", "4e", 0, 0.1, 0.25], ["F", "8f", 0.1269, 0.2369, 0.5891], ["F", "8f", 0.1317, 0.2253, 0.0403]], "relaxed_in": "r²SCAN+U (U = 2.7 eV on Mo)", "starting_structure": "a calculated one from the Alexandria database"}, "ground_state": {"method": "r²SCAN+U", "program": "dft", "energy_above_hull_meV_per_atom": 0}, "notes_on_the_results": {"notes": ["By their coarse meshes of k-points, the list's energies can be several meV off.", "Spins are opposed in all of the Mo–Mo pairs at 4.03 Å. The spins form alternating (001) layers, 3.8 Å apart. The pairs that F bridges at over 140° are Mo–F–Mo at 4.03 Å (147°), all opposed.", "This is the lowest state found from nine collinear starts. The list's distances and energies, per Mo, are from rougher runs with fewer k-points, on the structure relaxed from parallel spins. With the full k-points, and relaxed only where that promised a gain, this state lies 2.5 meV per Mo below parallel spins. Relaxing this order promised next to no gain, so its structure is the one to which the parallel start relaxed. In rougher runs, whose k-points may differ, another magnetic order lies only 2.5 meV per Mo above the one that is given, and has a gap in r²SCAN+U that is about 0.3 eV narrower. The list leaves out further states, from 0.0 up."]}}